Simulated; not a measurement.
{"formula": "YScO3", "space_group": "Pnma", "property": "point defect", "of": {"defect": "Y on Sc's site"}, "method": {"name": "r²SCAN supercell at one k-point, searched from several starting structures in PBEsol, relaxed in VASP, given its energies by single points in our DFT code, corrected for its size, and set against HSE06's band edges", "program": "VASP 6.6.1 for the supercells' structures, with our DFT code for their energies, our DFT code for the band edges and the permittivity, and pydefect 0.10.1 for the correction", "known_error": "This sort of defect wasn't checked systematically, but donors' levels deeper than 0.1 eV were 0.4 eV from measured ones on average, and anion vacancies' 0.6 eV; formation energies were 0.5 eV off for Schottky and Frenkel pairs, nearly all in halides, and a like calculation of neutral oxygen vacancies was 0.8 eV off. All those tests but the oxygen vacancies' had VASP's energies for the supercells, and not our DFT code's. The cells weren't relaxed again in our DFT code, which would usually change the energies only slightly."}, "notes": ["Charges from +2 to −2 were calculated, in a supercell of 80 atoms whose images lie 10.8 Å apart. There, at one mean-value k-point, away from Γ, VASP relaxed 16 defect structures with PBEsol, and then, with r²SCAN, the best at each charge that the defect held. A relaxation stops, often at its first step in the second functional, once it is predicted to gain under 4 meV more in the first or 8 meV in the second, and that gain is counted. One that runs out of steps may have up to 50 meV left. The size correction (after Kumagai and Oba) uses a static permittivity of 21 to 34 by axis.", "O₂ is taken as no richer than at 1000 K and 1 bar, and all else is at 0 K.", "An electron that might trap itself beside it wasn't sought. This Y has its usual valence at a charge of 0, so at −2 the last electrons may be trapped on the host's atoms beside it. Only the nearest neighbours are listed, so longer bonds may be left out. HSE06 often makes so wide a gap too narrow, by a few tenths of an eV or, in the widest, by over 2 eV, so levels may lie further from one edge or both than is given, and one just inside the true gap may be missed. The edges' error also passes into the formation energies of charged states, and of those with a shallow or localised carrier.", "The remaining notes are on the crystal's structure and ground state.", "The gap in r²SCAN is typically 20 to 30% too narrow, by our tests."], "caution": "Some of these results are doubtful; see the notes after them.", "structure": {"cell": {"a": 5.712, "b": 7.911, "c": 5.421}, "sites": [["Y", "4c", 0.0631, 0.25, 0.4803], ["Sc", "4a", 0, 0, 0], ["O", "4c", 0.4433, 0.25, 0.6292], ["O", "8d", 0.1939, 0.5677, 0.691]], "relaxed_in": "r²SCAN", "starting_structure": "a calculated one from the Materials Project"}, "values": {"host_band_gap_eV": 6.33, "stable_charges": [0], "further_charges_may_be_stable": true, "transition_levels": [], "formation_energy_with_fermi_level_at_valence_band_top_eV": {"0": 0.84}, "formation_energy_with_fermi_level_in_mid_gap_eV": 0.84, "growth_for_these_energies": {"favours_the_defect": "most", "chemical_potentials_from_elements_at_0_K_eV": {"Y": -0.05, "Sc": 0.0}, "in_equilibrium_with": ["the phases into which the crystal would decompose, in its place", "solid Y₃ScO₆ (structure by analogy)"]}}, "ground_state": {"method": "r²SCAN", "program": "our DFT code", "energy_above_hull_meV_per_atom": 15, "magnetic_order": "none"}, "notes_on_the_results": {"notes": ["Aligned by the mean electrostatic potential, HSE06's valence-band top lies 0.71 eV below r²SCAN's, and its conduction-band bottom 0.54 eV above r²SCAN's, whose gap is 5.08 eV with the supercell's settings. Unless it is said below, a deep level stays put while those edges move, so its depth changes by that edge's shift.", "The formation energies and levels are from single points in our DFT code with r²SCAN, at the same k-point, on the structures that VASP relaxed: the perfect cell's and the defect's at charges of +2, 0 and −2, and also as the trapped hole distorts it. The elements' energies are our DFT code's too, as the chemical potentials are. The structures, the spins, the orbitals that decide which states count and the relaxation that follows a capture are VASP's. So are r²SCAN's own gap and band edges above, and the energy by which the perfect crystal traps a carrier, which therefore compares only roughly with the energies here.", "At a charge of 0, it has 6 O at 2.18 to 2.23 Å, where Sc had 6 O at 2.08 to 2.12 Å. At a charge of −2, it has 6 O at 2.17 to 2.24 Å, where Sc had 6 O at 2.08 to 2.12 Å, and one O atom has moved 0.8 Å towards the defect's site. At a charge of +1 the defect has the localised hole. It is shared by two O, which close from 2.81 to 2.32 Å and hold 41% and 37% of its orbital.", "At a charge of +2 it or the atoms near it can rearrange, but the best such structure that was found misses being stable by 0.41 eV where it comes nearest: it has 6 O at 2.10 to 2.26 Å, where Sc had 6 O at 2.08 to 2.12 Å, and 2 O atoms have moved 0.8 to 0.9 Å off their sites.", "These energies put the crystal 15 meV per atom above its competing phases of other formulas, which is within the functional's error, so it is taken as level with them, which narrows the chemical potentials' range or fixes them.", "The following capture's numbers are only for information, and aren't settled, since the energy of one of its two charges isn't. At a charge of +1 the defect can capture an electron from the conduction-band bottom, which frees 5.75 eV. The atoms then move, by 2.9 amu^½ Å in mass-weighted distance, and give 1.42 eV to phonons, so the emission peaks at 4.34 eV. Of that relaxation, 0.35 eV is the correction for the cell's size, mostly for the ions' polarisation beyond it. The motion and its forces are only those within the cell. By the forces that set off that motion, the phonons' mean energy is 56 meV, and so the Huang–Rhys factor is 25. That makes the band 0.66 eV wide at half its height in the cold, and 0.74 eV at 300 K. The two states' parabolas cross 3.3 eV up, which is the classical barrier to capture without light. Any error in HSE06's gap passes into these energies.", "These further numbers aren't settled. With a calculated band mass of 1 free-electron masses, a hydrogen-like model would bind the hole at a charge of −1 by roughly 0.083 eV.", "At a charge of −2, but for the move of the conduction-band bottom to HSE06's, electrons are bound hardly more deeply than in the perfect crystal, if at all, and may lie on the host. So that charge isn't counted. A hole traps itself beside it by 0.57 eV, and in the perfect crystal by 0.47 eV, both by VASP, so the defect hardly binds it, and the energy and levels at a charge of +1 aren't counted. Whether a charge more negative than 0 is stable isn't known, since that turns on an energy that this method can't give.", "These numbers aren't settled, and are only for information. With the Fermi level at the valence-band top, the formation energy came out at 0.68 eV at a charge of +2, 0.26 eV at +1 and 12.32 eV at −2. A localised carrier's energy is from an orbital of the distorted cell without it, and moves with its band edge from r²SCAN to HSE06. Counted from the valence-band top, the runs put the level (+1/0) at 0.58 eV and the level (0/−2) at 5.74 eV."]}, "run_times": {"this_property": ["Our DFT code, r²SCAN single point, 6 runs: from 6 s (20 atoms, 36 k-points) to 58 s (80 atoms, 1 k-point) on 4 vCPUs, summing to 4.6 min.", "Our DFT code, HSE06 single point with band energies (20 atoms, 24 k-points, bands at 1 k-point): 37 s on 16 vCPUs (AMD EPYC).", "Our DFT code, r²SCAN single point with band energies, 2 runs (20 atoms, 90 k-points): 14 s (bands at 4 k-points) and 33 s (bands at 14 k-points) on 4 vCPUs.", "Our DFT code, r²SCAN DFPT Γ-point phonons, permittivity and Born charges with their ground state (20 atoms, 36 k-points, further k-points of its own for the field's response): 38 s on 16 vCPUs (AMD EPYC).", "pydefect, finite-size charge corrections, 22 runs: 2 to 5 s each on 4 vCPUs (AMD EPYC), summing to 56 s.", "Its runs, timed or not, include those on the perfect crystal, and any on an element, but not those behind its hull of competing phases."]}}